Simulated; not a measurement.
{"formula": "ScPd2Al", "space_group": "Fm-3m", "property": "surface energy and work function", "of": {"face": "(1 0 0)", "terminations": ["2 Pd, with ScAl at 1.59 Å beneath it as cut", "ScAl, with 2 Pd at 1.59 Å beneath it as cut"]}, "method": {"name": "r²SCAN on a slab", "program": "dft", "known_error": "In our r²SCAN tests, work functions were 0.2 eV too low on average and up to 0.7 (37 faces of 16 crystals), and five elements' mean surface energies within 21% of measurement; compounds' are untested."}, "notes": ["The surface stress is rough: in our test on one face of a metal, it went from 0.8 to 1.9 N/m with the mesh and the thickness.", "The cut breaks 19.9 Pd–Al (2.75 Å), 19.9 Sc–Pd (2.75 Å), 9.9 Pd–Pd (3.17 Å) and 9.9 Sc–Al (3.17 Å) bonds per nm², for the two new faces together.", "The slab's two sides differ, so its energy and stress are their means, and any pair of numbers is in the order of the terminations.", "The slab is bare and stoichiometric. A learned potential (PET-OMat) chose its cut and starting positions, from which r²SCAN relaxed it, with its middle held. A reconstruction may have been missed, and no other thickness was tried."], "caution": "The crystal's structure or ground state is in some doubt; see the notes after the results.", "values": {"mean_surface_energy_J_per_m2": 1.74, "work_function_eV": [4.65, 3.54], "mean_tensile_surface_stress_averaged_over_directions_N_per_m": 2.5, "outer_atoms_move_out_from_slab_middle_A": [{"Pd": -0.14}, {"Sc": 0.08, "Al": -0.16}]}, "structure": {"cell": {"a": 6.342}, "sites": [["Sc", "4a", 0, 0, 0], ["Pd", "8c", 0.25, 0.25, 0.25], ["Al", "4b", 0.5, 0.5, 0.5]], "relaxed_in": "r²SCAN", "starting_structure": "a calculated one from the Materials Project", "slab": {"atoms": 20, "thickness_A": 15.9, "surface_cell": {"a": 4.48, "b": 4.48, "gamma": 90.0}}}, "ground_state": {"method": "r²SCAN", "program": "dft", "energy_above_hull_meV_per_atom": 0, "magnetic_order": "none"}, "notes_on_the_results": {"notes": ["Another cut of this face gives 1.75 J/m².", "The remaining notes are on the crystal's structure and ground state.", "Learned potentials relaxed some other structures of this formula and put them higher, and DFT didn't calculate them, so one may still be lower."]}, "run_times": {"this_property": ["The learned potential PET-OMat, first guess at the structure, which DFT may not use (4 atoms): 10 s on 4 vCPUs (Intel Xeon).", "The learned potential PET-OMat, screening and relaxations of candidate slabs, 3 runs (at most 112 atoms): from 29 s (1 face) to 81 s (8 faces) on 16 vCPUs (AMD EPYC), summing to 2.6 min.", "r²SCAN relaxation in a fixed cell, 2 runs (cell with vacuum): 35 s (16 atoms, 81 k-points, 5 steps) and 1.8 min (28 atoms, 54 k-points, 4 steps) on 4 vCPUs.", "r²SCAN relaxation in a fixed cell, 4 runs (cell with vacuum): from 30 s (20 atoms, 81 k-points, 5 steps) to 56 s (40 atoms, 36 k-points, 4 steps) on 16 vCPUs (Intel Xeon), summing to 3.0 min.", "r²SCAN single point, 6 runs: from 20 s (4 atoms, 3,042 k-points) to 4.1 min (28 atoms, 117 k-points, cell with vacuum) on 4 vCPUs, summing to 6.5 min.", "r²SCAN single point, 5 runs: from 28 s (20 atoms, 169 k-points, cell with vacuum) to 81 s (32 atoms, 91 k-points, cell with vacuum) on 16 vCPUs (Intel Xeon), summing to 4.4 min.", "Together these used 3.3 vCPU-hours.", "These runs were for 6 cuts of its faces together."]}}